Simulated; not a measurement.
{"formula": "CoTeO4", "space_group": "P2_1/c", "property": "phonon spectrum", "method": {"name": "harmonic phonons by finite displacements in r²SCAN+U", "program": "The DFT code for the forces and phonopy 4.13 for the interpolation, with our own scripts for the force constants and sums", "known_error": "In our tests of r²SCAN on magnetic insulators, mostly with a U, the highest optical frequency at Γ, without any longitudinal shift, was typically 1% from the measured one and at worst 35% (17 crystals), and the entropy, which lacks the spins' part, up to 22% too low (4)."}, "notes": ["The force constants are from frozen waves at 8 distinct wavevectors, on a superlattice that is at least 9 Å across.", "The LO–TO splitting is from Born charges and ε∞ found by perturbation theory with PBEsol+U, on the crystal as relaxed in PBEsol+U, with a U of 3.32 eV on Co, so the longitudinal modes and the highest frequency are less sure than the rest.", "On a superlattice under 10 Å across the displacements may be off by 5% or more, since it has few of the long waves on which they rest.", "The sums over the modes are given whether or not the crystal survives to each temperature, and leave out anharmonicity, thermal expansion and the spins' part.", "An instability between the calculated wavevectors could be missed, as could a weak one to a uniform strain.", "The Debye temperature is that of a Debye spectrum with the same mean frequency, and can lie far from the usual one, which rests on the sound waves.", "The dispersion's lines are in the reciprocal axes of the conventional cell, and run from Γ up to the wave that doubles the primitive cell. A point with * is interpolated, which is least sure for the lowest branches, and can make a real mode imaginary. At ζ = 0 the longitudinal modes have their shift for that direction. On a superlattice under 10 Å across, a low mode with * can be off by half or more, as one was in our test of HfVGe.", "Wavevectors q are in the reciprocal axes of the conventional cell.", "The values leave out spin–orbit coupling.", "The remaining notes are on the crystal's structure and ground state.", "In our tests on oxides, the gap in r²SCAN with a U missed measured ones by 0.5 eV on average, and was about as often too wide as too narrow.", "r²SCAN+U can choose the wrong magnetic order, or give one to a crystal that really has none."], "values": {"has_imaginary_modes": false, "highest_frequency_cm-1": 756, "optical_frequencies_at_gamma_cm-1": [113, 148, 149, 162, 171, 187, 246, 248, 266, 267, 277, 277, 291, 302, 325, 348, 363, 389, 397, 445, 480, 503, 505, 516, 546, 612, 628, 638, 655, 689, 723, 728, 754], "frequencies_at_zone_boundary_cm-1": {"q = (1/2, 0, 0)": [81, 91, 126, 141, 145, 177, 188, 197, 203, 235, 259, 267, 268, 268, 282, 282, 284, 285, 326, 387, 409, 414, 425, 470, 518, 519, 540, 549, 632, 634, 644, 656, 707, 726, 753, 754], "q = (1/2, 1/2, 1/2)": [95, 95, 130, 130, 158, 158, 169, 169, 223, 223, 239, 239, 277, 277, 297, 297, 310, 310, 369, 369, 387, 387, 480, 480, 499, 499, 515, 515, 648, 648, 651, 651, 728, 728, 746, 746], "q = (0, 0, 1/2)": [109, 109, 126, 126, 180, 180, 200, 200, 219, 219, 244, 244, 251, 251, 282, 282, 309, 309, 360, 360, 414, 414, 478, 478, 491, 491, 554, 554, 634, 634, 664, 664, 717, 717, 751, 751], "q = (0, 1/2, 0)": [116, 116, 143, 143, 154, 154, 182, 182, 198, 198, 248, 248, 275, 275, 285, 285, 310, 310, 370, 370, 402, 402, 464, 464, 505, 505, 515, 515, 628, 628, 656, 656, 729, 729, 753, 753], "q = (0, 1/2, 1/2)": [119, 119, 141, 141, 168, 168, 189, 189, 233, 233, 240, 240, 259, 259, 264, 264, 314, 314, 338, 338, 426, 426, 461, 461, 508, 508, 521, 521, 646, 646, 648, 648, 729, 729, 742, 742], "q = (1/2, 0, 1/2)": [120, 120, 154, 154, 162, 162, 176, 176, 196, 196, 249, 249, 272, 272, 306, 306, 315, 315, 366, 366, 396, 396, 473, 473, 494, 494, 540, 540, 623, 623, 663, 663, 731, 731, 750, 750], "q = (1/2, 1/2, 0)": [127, 127, 141, 141, 176, 176, 190, 190, 220, 220, 243, 243, 258, 258, 279, 279, 306, 306, 354, 354, 425, 425, 462, 462, 497, 497, 511, 511, 632, 632, 680, 680, 709, 709, 751, 751]}, "dispersion_cm-1": {"(ζ, 0, 0)": {"ζ = 0": [0, 0, 0, 113, 148, 151, 162, 174, 187, 246, 255, 266, 267, 277, 284, 291, 305, 333, 348, 363, 389, 397, 451, 480, 503, 505, 546, 552, 612, 628, 655, 656, 689, 728, 746, 754], "ζ = 1/4*": [52, 59, 111, 127, 146, 154, 162, 185, 200, 245, 248, 267, 270, 273, 282, 294, 295, 310, 335, 380, 390, 407, 439, 480, 507, 511, 545, 550, 620, 630, 652, 656, 700, 726, 748, 754], "ζ = 1/2": [81, 91, 126, 141, 145, 177, 188, 197, 203, 235, 259, 267, 268, 268, 282, 282, 284, 285, 326, 387, 409, 414, 425, 470, 518, 519, 540, 549, 632, 634, 644, 656, 707, 726, 753, 754]}, "(0, ζ, 0)": {"ζ = 0": [0, 0, 0, 113, 148, 149, 162, 171, 189, 247, 248, 266, 267, 277, 288, 302, 325, 338, 363, 377, 389, 397, 445, 480, 503, 516, 527, 546, 612, 628, 638, 689, 723, 726, 729, 754], "ζ = 1/4*": [64, 89, 99, 139, 150, 154, 156, 174, 185, 240, 243, 265, 270, 276, 286, 289, 315, 331, 369, 380, 382, 400, 453, 478, 503, 511, 514, 536, 615, 631, 644, 675, 726, 728, 741, 755], "ζ = 1/2": [116, 116, 143, 143, 154, 154, 182, 182, 198, 198, 248, 248, 275, 275, 285, 285, 310, 310, 370, 370, 402, 402, 464, 464, 505, 505, 515, 515, 628, 628, 656, 656, 729, 729, 753, 753]}, "(0, 0, ζ)": {"ζ = 0": [0, 0, 0, 113, 148, 152, 162, 171, 187, 246, 258, 266, 267, 277, 283, 291, 302, 348, 360, 363, 389, 397, 480, 487, 503, 505, 546, 555, 612, 628, 655, 675, 689, 728, 741, 754], "ζ = 1/4*": [61, 72, 118, 138, 139, 162, 170, 173, 203, 233, 254, 258, 258, 278, 287, 287, 312, 320, 348, 382, 387, 406, 481, 483, 495, 500, 551, 553, 620, 634, 659, 668, 701, 725, 744, 754], "ζ = 1/2": [109, 109, 126, 126, 180, 180, 200, 200, 219, 219, 244, 244, 251, 251, 282, 282, 309, 309, 360, 360, 414, 414, 478, 478, 491, 491, 554, 554, 634, 634, 664, 664, 717, 717, 751, 751]}}, "density_of_states": {"bin_width_cm-1": 40, "percent_of_modes": [0, 1, 3, 10, 10, 4, 12, 10, 3, 5, 4, 4, 8, 4, 0, 5, 6, 2, 9]}, "mean_frequency_cm-1": 385, "mean_frequency_by_element_cm-1": {"Co": 209, "Te": 253, "O": 462}, "debye_temperature_of_the_mean_frequency_K": 739, "widest_gap_cm-1": 37, "branch_groups": [{"branches": 28, "range_cm-1": [0, 575], "kinetic_energy_percent": {"O": 59, "Co": 21, "Te": 20}}, {"branches": 8, "range_cm-1": [612, 756], "kinetic_energy_percent": {"O": 95}}], "zero_point_energy_meV_per_atom": 71.7, "vibrational_free_energy_meV_per_atom": {"50 K": 72, "100 K": 71, "200 K": 63, "298 K": 49, "600 K": -30, "1000 K": -190}, "vibrational_entropy_J_per_K_mol_atoms": {"50 K": 0.7, "100 K": 3.5, "200 K": 10.7, "298 K": 17.3, "600 K": 32.0, "1000 K": 44.0}, "isochoric_heat_capacity_J_per_K_mol_atoms": {"50 K": 1.9, "100 K": 6.8, "200 K": 14.3, "298 K": 18.4, "600 K": 22.9, "1000 K": 24.2}, "isochoric_specific_heat_at_298_K_J_per_g_K": 0.442, "mean_on_site_force_constant_N_per_m": {"Co": 177, "Te": 676, "O": 235}, "rms_displacement_along_one_axis_at_298_K_Å": {"Co": 0.069, "Te": 0.051, "O": 0.076}, "rms_displacement_along_one_axis_at_0_K_Å": {"Co": 0.04, "Te": 0.027, "O": 0.054}, "rms_displacement_by_axis_at_298_K_Å": {"Co": {"a": 0.07, "b": 0.074, "c": 0.07}, "Te": {"a": 0.053, "b": 0.051, "c": 0.05}, "O": {"a": 0.075, "b": 0.08, "c": 0.076}}}, "structure": {"cell": {"a": 5.584, "b": 4.679, "c": 5.568, "beta": 112.35}, "sites": [["Co", "2a", 0, 0, 0], ["Te", "2d", 0.5, 0, 0.5], ["O", "4e", 0.1768, 0.1795, 0.3658], ["O", "4e", 0.3547, 0.7219, 0.6756]], "relaxed_in": "r²SCAN+U (U = 2.3 eV on Co)", "starting_structure": "a calculated one from the Materials Project"}, "ground_state": {"method": "r²SCAN+U", "program": "dft", "energy_above_hull_meV_per_atom": 0, "magnetic_order": "antiferromagnetic"}, "notes_on_the_results": {"notes": ["The optical frequencies at Γ are without the shift of the longitudinal modes, which takes none above the highest.", "The zone's boundary is listed only where a wave doubles the cell. The softest mode there has 80% of its kinetic energy on Te and 20% on O, and moves the atoms mostly along c. Te moves furthest.", "The forces are those of its calculated antiferromagnetic order at 0 K."]}, "run_times": {"this_property": ["r²SCAN+U single point, 91 runs (spin-polarised): from 17 s (24 atoms, 96 k-points) to 75 s (48 atoms, 48 k-points) on 16 vCPUs, summing to 70 min.", "PBEsol+U single point, 4 runs (24 atoms, spin-polarised): from 10 s (24 k-points, light settings) to 18 s (32 k-points) on 4 vCPUs (AMD EPYC), summing to 55 s.", "PBEsol+U single point, 2 runs (24 atoms, spin-polarised): 16 s (144 k-points) and 17 s (192 k-points) on 16 vCPUs (AMD EPYC).", "PBEsol+U search for the lowest filling of the orbitals, 2 runs (24 atoms, 12 k-points, spin-polarised, light settings): 9 to 40 s each on 4 vCPUs (AMD EPYC).", "PBEsol+U relaxation (24 atoms, 72 k-points, spin-polarised, 6 steps): 22 s on 16 vCPUs (AMD EPYC).", "PBEsol+U single point with band energies, 3 runs (24 atoms, 144 k-points, spin-polarised): from 16 s (bands at 20 k-points) to 40 s (bands at 153 k-points) on 16 vCPUs (AMD EPYC), summing to 72 s.", "PBEsol+U DFPT permittivity and Born charges with their ground state (24 atoms, 144 k-points, further k-points of its own for the field's response, spin-polarised): 5.2 min on 16 vCPUs (AMD EPYC).", "phonopy, phonon spectrum and thermal properties from given force constants (12 atoms): 4 s on 4 vCPUs (AMD EPYC).", "phonopy, phonon density of states from given force constants (12 atoms): 3 s on 4 vCPUs (AMD EPYC).", "phonopy, phonon dispersion from given force constants (12 atoms): 1 s on 4 vCPUs (AMD EPYC).", "Together these used 21 vCPU-hours."]}}